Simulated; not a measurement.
{"formula": "Li2CuPdCl6", "space_group": "P1", "property": "band gap", "method": {"name": "HSE06, without phonons or spin–orbit coupling", "program": "dft", "known_error": "In our tests on 44 magnetic insulators of 3d metals, HSE06 missed the measured gap, mostly an edge of absorption, by 0.7 eV on average, and was usually too wide."}, "notes": ["Whether the gap is direct is judged in the zone of the magnetic cell, which is twice as large as the crystal's primitive cell and folds its bands.", "The remaining notes are on the crystal's structure and ground state.", "r²SCAN binds monovalent Cu in halides too weakly against divalent Cu and the metal, by 0.3 to 0.5 eV for each Cu atom in our tests against measurement. So it makes the real CuCl, CuBr and CuI unstable, and halides with less Cu too stable.", "r²SCAN can choose the wrong magnetic order, or give one to a crystal that really has none."], "caution": "The crystal's structure or ground state is in some doubt; see the notes after the results.", "structure": {"cell": {"a": 6.201, "b": 6.305, "c": 6.848, "alpha": 73.52, "beta": 61.15, "gamma": 62.37}, "sites": [["Li", "1a", 0, 0, 0], ["Li", "1a", 0.4185, 0.5362, 0.4756], ["Cu", "1a", 0.1043, 0.2306, 0.4396], ["Pd", "1a", 0.6237, 0.7388, 0.9303], ["Cl", "1a", -0.0079, 0.842, 0.7109], ["Cl", "1a", 0.2583, 0.6385, 0.1645], ["Cl", "1a", 0.2998, 0.1899, 0.6568], ["Cl", "1a", 0.5291, 0.9531, 0.2076], ["Cl", "1a", 0.7047, 0.5256, 0.6586], ["Cl", "1a", 0.8922, 0.2924, 0.2297]], "relaxed_in": "r²SCAN", "starting_structure": "a calculated one from the Alexandria database"}, "values": {"band_gap_eV": 2.04, "gap_type": "direct", "least_direct_gap_eV": 2.04, "sizes_of_the_largest_moments_within_atomic_spheres_μB": {"Cu": 0.65}}, "ground_state": {"method": "r²SCAN", "program": "dft", "energy_above_hull_meV_per_atom": 51, "band_gap_eV": 0.61, "magnetic_order": "antiferromagnetic"}, "notes_on_the_results": {"notes": ["The remaining notes are on the crystal's structure and ground state.", "The crystal's relaxation moved far from the starting structure."]}, "run_times": {"this_property": ["HSE06 single point with band energies (20 atoms, 18 k-points, bands at 6 k-points, spin-polarised): 80 s on 16 vCPUs (Intel Xeon)."]}}